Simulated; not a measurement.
{"formula": "NpCl4", "space_group": "C2/m", "property": "effective masses", "method": {"name": "r²SCAN+rVV10 without spin–orbit coupling or phonons, as the bare bands' conductivity masses, averaged over each edge's carriers at 300 K", "program": "The DFT code and BoltzTraP2 26.3.1"}, "notes": ["The layers lie in the ab plane.", "A carrier's mass is the harmonic mean over directions.", "The distance to the next band is the least at one k-point, among the states within 0.1 eV of the edge.", "A density-of-states mass is that of one band with both spins which would hold as many carriers.", "The moments are held in their order, which a real crystal may have lost at 300 K. Another order, even of nearly the same energy, can halve or double a heavy mass.", "Values are capped at 50 mₑ. A heavier mass is only rough, and the interpolation's noise can make it far too light.", "In reality an actinide's 5f bands are much changed by spin–orbit coupling and by correlation, which are left out, so the figures for any edge that is made of them are only a rough guide.", "Coordinates of k are in the reciprocal axes of the conventional cell.", "The remaining notes are on the crystal's structure and ground state.", "A partly filled 5f shell has several states in r²SCAN, and a calculation can end in one that is up to 0.1 eV per atom above the lowest, with another gap and another ranking of the magnetic orders.", "The ground state's moments on neptunium are the spins alone, without the orbital moments that spin–orbit coupling brings. The real moments on neptunium, and their order, may be quite different, or they may vanish.", "r²SCAN puts the filled 5f levels of neptunium too high and the empty ones too low, so the real gap may be much wider than r²SCAN's, as it was by 1.5 to 2 eV in our tests of three dioxides.", "r²SCAN+rVV10 can choose the wrong magnetic order, or give one to a crystal that really has none."], "caution": "Some of these results are doubtful; see the notes after them.", "values": {"electron_mass_mₑ": 9.2, "electron_masses_by_direction_mₑ": {"along b": 4.9, "at 3° from a": 9.8, "at 3° from the normal to the ab plane": "over 50"}, "electron_mass_within_layers_mₑ": 6.5, "electron_density_of_states_mass_mₑ": 5.8, "effective_density_of_conduction_states_at_300_K_per_cm3": 3.5e+20, "conduction_bottom_at": "zone-boundary point k = (1, 0, 0)", "distance_to_the_next_conduction_band_of_its_spin_eV": 0.04, "distance_to_the_conduction_bottom_of_the_other_spin_eV": 0.88, "hole_mass_mₑ": 6.6, "hole_masses_by_direction_mₑ": {"along b": 4.1, "at 14° from a": 6.5, "at 14° from the normal to the ab plane": 18}, "hole_mass_within_layers_mₑ": 5.1, "hole_density_of_states_mass_mₑ": 5.3, "effective_density_of_valence_states_at_300_K_per_cm3": 3.1e+20, "valence_top_at": "near k = (0.33, 0, 0.44)", "distance_to_the_next_valence_band_of_its_spin_eV": 0.04, "distance_to_the_valence_top_of_the_other_spin_eV": 0.47}, "structure": {"cell": {"a": 10.815, "b": 8.303, "c": 6.18, "beta": 105.73}, "sites": [["Np", "4i", 0.2016, 0, 0.4606], ["Cl", "4i", 0.069, 0, 0.768], ["Cl", "4i", 0.3638, 0, 0.2437], ["Cl", "8j", 0.1439, 0.2929, 0.2567]], "relaxed_in": "r²SCAN+rVV10", "starting_structure": "a guess, made by putting other elements into another crystal's structure, and relaxing or resizing it with learned potentials"}, "ground_state": {"method": "r²SCAN+rVV10", "program": "dft", "energy_above_hull_meV_per_atom": 9, "magnetic_order": "ferromagnetic", "kind_of_order_is_decided_in_this_method": false}, "notes_on_the_results": {"notes": ["Electrons, whose edge lies at the zone-boundary point k = (1, 0, 0): 4.86 mₑ along b, 9.75 at 3° from a and 59 at 3° from the normal to the ab plane, with a harmonic mean of 9.22. Within the layers the mass runs from 4.86 mₑ along b to 9.78 along a, with a harmonic mean of 6.49. Their density-of-states mass, that of one band with both spins which would hold as many carriers as all their valleys do, is 5.81 mₑ. At the edge's own wavevector, the next band of its spin lies 0.20 eV higher. Among the states within 0.1 eV of the edge, that vertical distance falls to about 0.04 eV. The other spin's edge lies about 0.88 eV higher.", "HSE06 puts the valence top at zone-boundary point k = (0, 0, 0.5), so the holes' masses may differ from these.", "The gap of these bands, 1.17 eV, is well under HSE06's, 2.76, so their edges may be other states than the real ones, or have other shapes.", "The remaining notes are on the crystal's structure and ground state.", "The crystal's relaxation moved far from the starting structure.", "The crystal lies 9 meV per atom above another structure of this formula, one built by analogy with a form of ThCl₄, in space group I4_1/a.", "The magnetic order is undecided, since the lowest states are too close to rank with confidence."], "on_the_method": {"known_error": "We have no test on magnets or on bands as narrow as its electrons' and holes', whose masses depend strongly on the functional, and whose real carriers often hop as small polarons."}}, "run_times": {"this_property": ["r²SCAN+rVV10 single point with band energies, 6 runs (10 atoms, 192 k-points, spin-polarised): from 41 s (bands at 26 k-points) to 1.8 min (bands at 320 k-points) on 16 vCPUs (Intel Xeon), summing to 8.1 min.", "BoltzTraP2, band interpolation and Boltzmann transport (10 atoms, 12 bands, 350 irreducible k-points): 10 s on 4 vCPUs (AMD EPYC).", "Together these used 2.2 vCPU-hours."]}}